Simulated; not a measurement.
{"film": "amorphous InGaZnO₄ of low density (4.75 g/cm³)", "defect": "an oxygen vacancy", "method": "Plane-wave PAW DFT in VASP 6.6.1, with the potentials In_d, Ga_d_GW, Zn, O and H, at 450 eV, in a periodic amorphous cell of about 72 metal atoms, made self-consistent at the one k-point (¼, ¼, ¼). Each run begins with a rough one in PBEsol, which in a charged cell gives a BRMIX warning, as it starts from neutral atoms. Every run is a single point at a structure that r²SCAN relaxed in our DFT code, in a cell that a learned potential had quenched. A defect's structure is a minimum from a search about one site. It needn't be the lowest there, nor its charge the stable one. The cell has one defect for about 100 O, and a uniform background cancels any charge. Its O are matched to the perfect film's by the least movement, which also names any vacant site, and a distance from the defect is from the nearest of that site and its H. r²SCAN and LAK are meta-GGAs, and HSE06 is a screened hybrid. A hyperfine coupling, as ESR or ENDOR sees it, is between the cell's one unpaired electron and a nucleus, with the atoms at rest, scalar relativity and no spin–orbit coupling. It has an isotropic (Fermi contact) part and a dipolar one, and its principal values include both. The core's polarisation is included for O, and left out for the metals. The nuclear g-factors are 5.586 for ¹H, −0.758 for ¹⁷O, 1.231 for ¹¹⁵In, 1.344 for ⁶⁹Ga and 0.350 for ⁶⁷Zn, from PySCF's table. An atom's spin is that within its own sphere, so the atoms' spins add up to less than one, and H's small sphere holds only about 37% of a neutral H atom's. The spread is the share of the atoms over which the spin lies, by the participation ratio of their spins' sizes. The pattern's standard deviation is that in field of all the ESR lines together, resolved splittings included, from the couplings of all the cell's In, Ga and H, taken as those isotopes, over all directions, at a g of 2 and in a much greater field. It isn't one line's width, and where one nucleus gives most of it, ESR may see separate lines. In, Ga and Zn count as bonded to O within 2.65, 2.35 and 2.5 Å, and to H within 2.45, 2.2 and 2.25, and H to O within 1.3. Sites with no such form, which can be most of them, give no value. Two sites that lead to one form count once, and a quantity is over those that have it in all its methods.", "film's_making": "The film is modelled by 8 cubic, periodic and stoichiometric cells of 168 atoms, with no surface and no hydrogen of their own. A learned potential cooled each from a melt, at 10 K/ps from 1,900 to 700 K, in a swollen box that it then released, which left it less dense, with wider voids. r²SCAN relaxed the cells to zero pressure, though a cube keeps a shear stress of about 1 GPa, and aged them: it put a vacancy (neutral, and +2) or a proton at each O, or a hydride beside each metal atom, relaxed, undid that and relaxed again, and kept any form that was over 0.04 eV lower with no O–O or metal–metal bond. A wider search can still find lower ones. A sputtered or ALD film isn't made so, and its structure may differ.", "known_errors": "Such a form is almost never the stable one, and many sites have none. Of about 2,100, 99% lay over the mean of the two neighbouring charges in HSE06, and a neutral H atom by 1.7 to 3.2 eV. In eight small radicals in r²SCAN, each element's largest principal values were on average within 3% of those of PySCF with all electrons. In another, whose spin lies in a p orbital of O, r²SCAN's isotropic part there was 50% too large, and HSE06's 4%. At a Zn with spin in its d shell, the core's term that is left out can exceed the isotropic coupling. In six defects' cells in r²SCAN, four k-points moved the largest isotropic coupling by at most 3%, though in three the gap closed, so a larger cell, which wasn't tried, might not hold the electron so. LAK's and HSE06's values are at r²SCAN's structure, and would differ at their own. No second code has repeated a film.", "lab_check": "Against the largest principal values at ten nuclei, of interstitial Zn in ZnSe, H in CaF₂, muonium in MgO and the radicals ZnH, GaO and InO, HSE06's median miss was 5%, with eight within 30%, which passes our bars of 15% and three quarters. r²SCAN's was 5%, and LAK's 6%. But the only Ga and In among them, in GaO and InO, were 46 and 68% too small in HSE06, 30 and 44% in r²SCAN, and 10 and 12% in LAK. We found no measured coupling of a vacancy, or in a film.", "summary_of": "Hyperfine couplings", "density_g/cm³": 4.75, "cells": 8, "the standard deviation of the whole ESR pattern at charge +1, in mT": {"values": 33, "how_many_of_those_are_of_a_form_that": {"is shallow in r²SCAN, and may ionise in a larger cell": 2, "lies over another that a wider search found at its site": 5}, "mean": {"r²SCAN": 282.6, "LAK": 279.2, "HSE06": 302.5}, "standard_deviation": {"r²SCAN": 173.0, "LAK": 177.0, "HSE06": 183.8}, "least": {"r²SCAN": 53.8, "LAK": 51.2, "HSE06": 53.1}, "most": {"r²SCAN": 712.4, "LAK": 711.4, "HSE06": 738.4}}, "¹¹⁵In's isotropic coupling at the metal with the most spin at charge +1, in MHz": {"values": 22, "how_many_of_those_are_of_a_form_that": {"is shallow in r²SCAN, and may ionise in a larger cell": 2, "lies over another that a wider search found at its site": 4}, "mean": {"r²SCAN": 3479, "LAK": 3459, "HSE06": 3739}, "standard_deviation": {"r²SCAN": 1563, "LAK": 1620, "HSE06": 1627}, "least": {"r²SCAN": 1511, "LAK": 1400, "HSE06": 1763}, "most": {"r²SCAN": 6941, "LAK": 6931, "HSE06": 7194}, "mean_by_the_atom's_neighbours,_or_for_a_hydroxyl's_H_by_its_O's": {"3 O (7 values)": {"r²SCAN": 4512, "LAK": 4562, "HSE06": 4758}, "4 O (13 values)": {"r²SCAN": 2931, "LAK": 2875, "HSE06": 3169}}}, "⁶⁹Ga's isotropic coupling at the metal with the most spin at charge +1, in MHz": {"values": 11, "how_many_of_those_are_of_a_form_that": {"lies over another that a wider search found at its site": 1}, "mean": {"r²SCAN": 1501, "LAK": 1531, "HSE06": 1531}, "standard_deviation": {"r²SCAN": 666, "LAK": 704, "HSE06": 697}, "least": {"r²SCAN": 932, "LAK": 914, "HSE06": 940}, "most": {"r²SCAN": 2964, "LAK": 3031, "HSE06": 3039}}}